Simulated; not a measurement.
{"formula": "Bi12TiO20", "space_group": "I23", "property": "self-trapping of a carrier as a small polaron", "of": {"carrier": "electron"}, "method": {"name": "r²SCAN supercell at one k-point, searched from several distortions in PBEsol, with the carrier's self-interaction avoided by taking its energy from an orbital of the distorted, neutral cell and its forces from a run with a twentieth of it, and corrected for the cell's size", "program": "VASP 6.6.1, with our DFT code for the permittivities, and pydefect 0.10.1 for the correction", "known_error": "In 34 cases in oxides and halides, of which only three were free holes, it agreed with measurement on whether a carrier traps itself."}, "notes": ["A starting distortion around a single atom was calculated for Bi, and for no other element.", "Only a few of the crystal's bonds and sites were distorted, so a trap elsewhere isn't ruled out.", "The values leave out spin–orbit coupling.", "The remaining notes are on the crystal's structure and ground state.", "With spin–orbit coupling a gap in r²SCAN is usually too narrow, so it needn't be nearer the real one than the gap without."], "caution": "The crystal's structure or ground state is in some doubt; see the notes after the results.", "structure": {"cell": {"a": 10.216}, "sites": [["Bi", "24f", 0.0159, 0.1769, 0.3189], ["Ti", "2a", 0, 0, 0], ["O", "8c", 0.1932, 0.1932, 0.1932], ["O", "8c", 0.3967, 0.3967, 0.3967], ["O", "24f", 0.0125, 0.3667, 0.7479]], "relaxed_in": "r²SCAN", "starting_structure": "a calculated one from the Materials Project"}, "values": {"trapping_energy_eV": 0.0}, "ground_state": {"method": "r²SCAN", "program": "our DFT code", "energy_above_hull_meV_per_atom": 0, "magnetic_order": "none"}, "notes_on_the_results": {"notes": ["The supercell has 66 atoms, and its images lie 10.2 Å apart. In that cell, at one mean-value k-point, away from Γ, VASP relaxed three starting distortions with PBEsol, in which none bound the electron, and then the likeliest of them with r²SCAN. In r²SCAN, at that k-point, the undistorted cell's lowest empty orbital is 72% on Bi and 27% on O, counting only what lies within spheres about the atoms, which would miss much of it if it is s-like.", "No self-trapped electron was found. Held on a pair of Bi that were 3.63 Å apart, it costs 0.10 eV more than a free electron at the conduction-band bottom, and is on the verge of spreading out. So the trapping energy is given as 0, though that cost is within this method's error. A large polaron, wider than the cell, isn't ruled out.", "The remaining notes are on the crystal's structure and ground state.", "The ground state's band edges weren't searched for again with spin–orbit coupling, so its gap with that may be too wide.", "Without spin–orbit coupling, a wide gap in r²SCAN of an oxide of Bi is typically within about 10% of the measured edge of absorption."]}, "run_times": {"this_property": ["Our DFT code, r²SCAN single point (33 atoms, 5×5×5 k-mesh): 18 s on 16 vCPUs (AMD EPYC).", "Our DFT code, r²SCAN DFPT Γ-point phonons, permittivity and Born charges with their ground state (33 atoms, 3×3×3 k-mesh, further k-points of its own for the field's response): 3.2 min on 16 vCPUs (AMD EPYC).", "pydefect, finite-size charge corrections: 5 s on 4 vCPUs (AMD EPYC)."]}}